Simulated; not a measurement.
{"about": "The threshold displacement energy is the least kinetic energy that one atom of a crystal has to be given for a defect to be left behind. It decides which ions and electrons damage the crystal in plasma etching, ion implantation and electron microscopy, and it depends strongly on the direction of the kick. This record gathers one atom's thresholds in all the directions that were calculated, each of which has a record of its own. Simulators of implantation and radiation damage take the mean over directions. The damage may be among any of the crystal's elements, and not only the struck one.", "case": "B, bonded to 3 N, in BN (hexagonal BN structure)", "method": "Born–Oppenheimer molecular dynamics in r²SCAN, in VASP (plane waves to 400 eV, the PAW files B_GW, N_GW_new, the Γ point alone, no spin, and Gaussian smearing of 0.1 eV), in a cell of 192 atoms at the lattice constants of r²SCAN+rVV10. One atom of the relaxed crystal is given the kick, and our own velocity Verlet integrator moves the atoms on VASP's forces. Friction on the half of the atoms that lie farthest from the kick stands in for the rest of the crystal. A trajectory ends once every atom is back on a site of its own element, though not necessarily its first one, or once the damage has stopped changing. What is left is then relaxed, and counts as damage if an atom is still out of place and the cell lies over 0.5 eV above the perfect one. The kick is raised in strides of 20%, or more while no atom gets far, and the first stride that leaves damage is halved. Where an atom first went over 1.8 bonds and came back, at under two thirds of the threshold, the kicks 9.5% on either side are tried too. This is the bulk crystal, in which the next layer stops an atom that would leave a monolayer.", "limits": "The nuclei are classical and start at rest, with no thermal or zero-point motion, which would blur the threshold. The electrons stay in their lowest state without spin, so excited states and doping play no part. The cell as a whole is neutral, though a vacancy and an interstitial in it can take opposite charges. Damage counts as lasting if it's still there at the end, however small the barrier to its healing, so much of it may not survive at room temperature. A stronger kick doesn't always leave more damage, and a narrow window of damage can be missed between the kicks that were tried, or below them.", "tests_of_the_method": "The cell's size, the friction and the rules for ending a trajectory were tested without DFT, on 180 thresholds in eight classical models of Si, diamond, SiC, GaN, CdTe, quartz and MgO, against longer runs in cells of about 4,000 atoms with no friction, and with the damage relaxed in both. Of the thresholds for any damage, 60% were the same and 86% within 20%, but 8% differed by over a factor of 1.5, and those for a vacancy and an interstitial did about as well. In the same models a search in steps of 9.5% found a lower window of damage in a tenth of the cases, a median 30% lower. The PAW files' errors at short range are from two free atoms' energy in r²SCAN, in VASP at 400 eV, less that with all electrons, in PySCF. Of 24 relaxed vacancy–interstitial pairs that were drawn at random (in Al2O3, AlN, GaAs, Ge, MgO, Si3N4, SiC, SiGe, SiO2), and run for 0.5 ps at about 250 K, 24 lasted. ", "lab_check": "In crystals of this sort these thresholds haven't been checked against measurements. In oxides, the same method's least thresholds for O came out 60% and 72% under two measured ones.", "crystal_in_r²SCAN": {"name": "BN (hexagonal BN structure)", "axes_in_which_directions_are_indexed_Å": {"a": [2.498, 0.0, 0.0], "b": [-1.249, 2.164, 0.0], "c": [0.0, 0.0, 6.498]}, "volume_per_atom_Å³": 8.78, "masses_Da": {"B": 10.81, "N": 14.01}, "shortest_distance_between_the_supercell's_images_Å": 13.0, "the_struck_atom's_bonds_Å": {"N": [1.44, 1.44, 1.44]}, "note": "The cell, and so its axes and volume, are r²SCAN+rVV10's.", "the_struck_atom's_Bader_charge": 2.22, "mean_Bader_charges": {"B": 2.21, "N": -2.22}}, "threshold_in_r²SCAN_for_any_lasting_damage": {"least_found": {"eV": 23.7, "direction": "random direction 4, along [−0.46 −0.54 1 −0.4], 46° from pointing at a bonded neighbour"}, "mean_over_random_directions": {"eV": 38.6, "standard_error_eV": 5.7, "standard_error_as_percent": 15, "directions": 6, "note": "In 1 of its 6 directions, the kick empties a site of another element, and none of B."}}, "threshold_in_r²SCAN_for_a_vacancy_and_an_interstitial": {"least_found": {"eV": 23.7, "direction": "random direction 4, along [−0.46 −0.54 1 −0.4], 46° from pointing at a bonded neighbour"}, "mean_over_random_directions": {"eV": 38.6, "standard_error_eV": 5.7, "standard_error_as_percent": 15, "directions": 6, "note": "In 1 of its 6 directions, the kick empties a site of another element, and none of B."}}, "by_direction_in_r²SCAN": [{"direction": "about 3° off [0 0 0 1], 88° from pointing at a bonded neighbour", "unit_vector": [0.052, 0.007, 0.999], "for_any_lasting_damage_eV": 37.4, "for_a_vacancy_and_an_interstitial_eV": 37.4, "note": "The site that is emptied is one of N."}, {"direction": "about 3° off [1 1 −2 0], 33° from pointing at a bonded neighbour", "unit_vector": [0.543, 0.839, 0.013], "for_any_lasting_damage_eV": 77.5, "for_a_vacancy_and_an_interstitial_eV": 77.5, "note": "The site that is emptied is one of N."}, {"direction": "about 3° off [1 0 −1 0], 59° from pointing at a bonded neighbour", "unit_vector": [0.875, 0.482, 0.048], "for_any_lasting_damage_eV": 64.5, "for_a_vacancy_and_an_interstitial_eV": 64.5, "note": "The site that is emptied is one of N."}, {"direction": "about 3° off [−1 0 1 0], 3° from pointing at a bonded neighbour", "unit_vector": [-0.849, -0.527, 0.041], "for_any_lasting_damage_eV": 37.4, "for_a_vacancy_and_an_interstitial_eV": 37.4, "note": "The site that is emptied is one of N."}, {"direction": "random direction 1, along [−1 0.31 0.69 0.57], 47° from pointing at a bonded neighbour", "unit_vector": [-0.704, -0.154, 0.694], "for_any_lasting_damage_eV": 41.0, "for_a_vacancy_and_an_interstitial_eV": 41.0}, {"direction": "random direction 2, along [1 −0.49 −0.51 −0.02], 31° from pointing at a bonded neighbour", "unit_vector": [1.0, 0.015, -0.026], "for_any_lasting_damage_eV": 64.5, "for_a_vacancy_and_an_interstitial_eV": 64.5, "note": "The site that is emptied is one of N."}, {"direction": "random direction 3, along [0.82 0.18 −1 0.92], 69° from pointing at a bonded neighbour", "unit_vector": [0.427, 0.357, 0.83], "for_any_lasting_damage_eV": 34.2, "for_a_vacancy_and_an_interstitial_eV": 34.2}, {"direction": "random direction 4, along [−0.46 −0.54 1 −0.4], 46° from pointing at a bonded neighbour", "unit_vector": [-0.377, -0.733, -0.566], "for_any_lasting_damage_eV": 23.7, "for_a_vacancy_and_an_interstitial_eV": 23.7}, {"direction": "random direction 5, along [0.37 −1 0.63 0.62], 58° from pointing at a bonded neighbour", "unit_vector": [0.253, -0.635, 0.73], "for_any_lasting_damage_eV": 37.4, "for_a_vacancy_and_an_interstitial_eV": 37.4}, {"direction": "random direction 6, along [−0.54 −0.46 1 0.4], 43° from pointing at a bonded neighbour", "unit_vector": [-0.44, -0.693, 0.57], "for_any_lasting_damage_eV": 31.1, "for_a_vacancy_and_an_interstitial_eV": 31.1, "doubts": ["Some of these results are doubtful; see the notes after them."], "notes_on_the_results": {"doubts": ["At 32.6 eV one of the 2 sites that count as empty has its own atom only 0.88 bonds away, so there may be one vacancy fewer."]}}], "structures": {"about": "Lengths are in Å, positions are Cartesian, and atoms are counted from 0.", "primitive_cell": {"symbols": ["B", "B", "N", "N"], "cell": [[2.4985, 0.0, 0.0], [-1.2492, 2.1637, 0.0], [0.0, 0.0, 6.4979]], "positions": [[0.0, 1.4425, 1.6245], [1.2492, 0.7212, 4.8734], [0.0, 1.4425, 4.8734], [1.2492, 0.7212, 1.6245]]}, "struck_atom_of_the_primitive_cell": 0, "supercell_in_primitive_vectors": [[0, 0, 2], [5, 4, 1], [-1, 4, 1]], "struck_atom_of_the_supercell": {"number": 0, "starts_at": [0.0, 1.442, 1.624]}}, "run_times": ["a leg of a r²SCAN trajectory in VASP, 143 runs (192 atoms): 246 to 4,000 s each on 32 vCPUs (AMD EPYC, Intel Xeon).", "r²SCAN relaxation after a trajectory, in VASP, 17 runs (192 atoms): 358 to 1,323 s each on 32 vCPUs (AMD EPYC, Intel Xeon)."]}